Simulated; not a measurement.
{"formula": "Co2MnGe", "space_group": "P4/mmm", "property": "optical response and colour of a metal", "method": {"name": "r²SCAN", "program": "dft", "known_error": "In our tests on 21 metals, its reflectance near 633 nm missed the measured one by 4 percentage points in the median, but by 19 to 28 in copper, TiN and AuAl₂, and in an earlier test by 38 in VN."}, "notes": ["The spectrum is that of independent particles, without local fields or spin–orbit coupling. The free electrons' damping isn't calculated, but taken as 0.1 eV. The transitions between bands are smeared by 0.1 eV, and their lifetimes, which would smooth peaks and dips, are left out.", "A reflectance is a flat surface's at normal incidence, and the colour is that of its mirror reflection in daylight. They and ε are means over polarisations. The film is free-standing and has that mean ε, and the sunlight is AM1.5G. The sphere is far smaller than the wavelength, and a value for a range is a mean over photon energy. The dip is the lowest clear local minimum from 390 to 750 nm, and its place is only rough.", "These are the figures of the magnetic order that is given, and can change much with that order. The plasma energy and colour can be far off if the moments are false.", "The lowest plasmon is taken as the first energy at which ε₁ rises through zero with an ε₂ under 2, or under 5 if that zero is sharp. The strongest peak of energy loss can lie far higher. Over 8 eV ε₁ often grazes zero, so the plasmon can be many eV wide, and another zero could have counted. Its energy hasn't been tested against measurement.", "The remaining notes are on the crystal's structure and ground state.", "r²SCAN puts the magnetic metals Cr, Fe and Co too low in energy beside many of their compounds, so one that has been made can seem unstable, most of all where that element is among its competing phases.", "r²SCAN can give a metal moments that are too large, or that the real one lacks, and can choose the wrong order."], "values": {"unscreened_plasma_energy_of_free_electrons_eV": 3.58, "least_unscreened_plasma_energy_over_polarisations_eV": 3.53, "polarisation_of_plasmon_and_onset": "none, as they are those of the mean ε", "lowest_plasmon_eV": 18.85, "interband_onset_eV": null, "reflectance_percent": {"450 nm": 54, "550 nm": 48, "633 nm": 48, "650 nm": 49}, "permittivity_at_633_nm": {"ε1": 9.5, "ε2": 19}, "dip_in_reflectance": {"wavelength_nm": 570, "reflectance_percent": 47}, "interband_ε2": {"0.5 eV": 30, "0.75 eV": 30, "1 eV": 26, "1.25 eV": 21, "1.5 eV": 19, "2 eV": 18, "3 eV": 21, "5 eV": 10}, "colour_CIELAB": {"L*": 75, "a*": 0, "b*": -5, "C*": 5}, "sunlight_absorbed_by_an_opaque_piece_percent": 48, "daylight_through_a_10_nm_film_percent": 21, "width_of_hyperbolic_range_eV": 0.0, "absorption_of_a_small_sphere_in_water_um2_per_um3": {"400 to 700 nm": 9.4, "700 to 1350 nm": 5.0}, "mean_interband_ε2_from_800_to_2500_nm": 25}, "structure": {"cell": {"a": 3.955, "c": 2.965}, "sites": [["Co", "2e", 0, 0.5, 0.5], ["Mn", "1a", 0, 0, 0], ["Ge", "1c", 0.5, 0.5, 0]], "relaxed_in": "r²SCAN", "starting_structure": "a calculated one from the Open Quantum Materials Database"}, "ground_state": {"method": "r²SCAN", "program": "dft", "energy_above_hull_meV_per_atom": 72, "magnetic_order": "ferromagnetic"}, "notes_on_the_results": {"notes": ["The free electrons' plasma energy is 3.58 eV (3.6 across c and 3.5 along c). The mean ε₁ first rises through zero at 0.64 eV, but with an ε₂ of 33 that is too damped to count as a plasmon. The lowest zero that is sharp, or has little loss, is the plasmon at 18.85 eV.", "Up to 8 eV, the mean ε₂ of the transitions between bands has a local peak of 24 at 2.6 eV. It is already over 1 at 0.3 eV, the lowest energy that is looked at, so no onset is given. A clear window, in which it stays under 1 just above the plasmon, is looked for only where the plasmon lies under 5 eV.", "At 633 nm, depending on the polarisation, it reflects 47% across c and 50% along c, a contrast of 3 points.", "The absorption of a small sphere of it in water has no strong, clear peak between 0.5 and 5 eV, but rises to 49 μm² per μm³ by 5 eV. The sphere's plasmon needs ε₁ near −3.5 and a small ε₂.", "From 2.76 eV to 2.99 eV, ε₁ is negative for one polarisation and positive for another, and that is the widest of several such stretches. But to count as hyperbolic it has to be larger in size than ε₂ in both, and no such range is 0.05 eV wide. Within that stretch it comes nearest at 2.84 eV, where ε is 5.9 + 24i across c and −2.3 + 23i along c.", "The remaining notes are on the crystal's structure and ground state.", "The crystal lies 72 meV per atom above another structure of this formula, one from the Materials Project in space group Fm-3m."]}, "run_times": {"this_property": ["r²SCAN single point with independent-particle optics (4 atoms, 4,320 k-points, 2,160-point k-mesh for the optics, 67 bands, k·p interpolation between the k-points, spin-polarised): 1.9 min on 4 vCPUs (AMD EPYC)."]}}